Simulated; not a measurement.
{"formula": "Rb4PbNp3O12", "space_group": "Im-3m", "property": "band gap", "method": {"name": "HSE06, without phonons or spin–orbit coupling", "program": "dft", "known_error": "We have no test on such magnets, and in our tests on four magnetic dioxides of actinides HSE06 missed the measured gap by 0.3 eV on average."}, "notes": ["Spin–orbit coupling, which is left out, splits a partly filled f shell, and may change this gap markedly.", "The remaining notes are on the crystal's structure and ground state.", "A partly filled 5f shell has several states in r²SCAN, and a calculation can end in one that is up to 0.1 eV per atom above the lowest, with another gap and another ranking of the magnetic orders.", "The ground state's moments on neptunium are the spins alone, without the orbital moments that spin–orbit coupling brings. The real moments on neptunium, and their order, may be quite different, or they may vanish.", "r²SCAN puts the filled 5f levels of neptunium too high and the empty ones too low, so the real gap may be much wider than r²SCAN's, as it was by 1.5 to 2 eV in our tests of three dioxides.", "r²SCAN can choose the wrong magnetic order, or give one to a crystal that really has none."], "caution": "The crystal's structure or ground state is in some doubt; see the notes after the results.", "structure": {"cell": {"a": 8.725}, "sites": [["Rb", "8c", 0.25, 0.25, 0.25], ["Pb", "2a", 0, 0, 0], ["Np", "6b", 0, 0.5, 0.5], ["O", "12d", 0.25, 0, 0.5], ["O", "12e", 0.2813, 0, 0]], "relaxed_in": "r²SCAN", "starting_structure": "a calculated one from the Alexandria database"}, "values": {"band_gap_eV": 3.09, "gap_type": null, "least_direct_gap_eV": null, "band_gap_with_spin_orbit_eV": null}, "ground_state": {"method": "r²SCAN", "program": "dft", "energy_above_hull_meV_per_atom": 0, "band_gap_eV": 1.72, "band_gap_with_spin_orbit_eV": 1.18, "magnetic_order": "antiferromagnetic"}, "notes_on_the_results": {"notes": ["Whether the gap is direct is left open, since the calculated cell, of 40 atoms, is nearly 8 copies of a smaller one, whose bands it folds together.", "HSE06 with spin–orbit coupling isn't set up here for magnets. The change that the coupling makes in r²SCAN would leave a gap of 2.55 eV, but what it does to this partly filled shell there needn't hold in HSE06.", "The remaining notes are on the crystal's structure and ground state.", "The ground state's band edges weren't searched for again with spin–orbit coupling, so its gap with that may be too wide."]}, "run_times": {"this_property": ["HSE06 single point with band energies, 2 runs (40 atoms, 3×3×3 k-mesh, bands at 3 k-points, spin-polarised): 6.8 to 11 min each on 32 vCPUs (Intel Xeon).", "PBEsol+U single point, 2 runs (40 atoms, 4 k-points, spin-polarised): 17 to 24 s each on 4 vCPUs (AMD EPYC).", "PBEsol+U search for the lowest filling of the orbitals (40 atoms, 4 k-points, spin-polarised, light settings): 22 s on 4 vCPUs (AMD EPYC).", "Together these used 9.8 vCPU-hours."]}}